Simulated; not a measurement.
{"formula": "CuBr", "space_group": "F-43m", "property": "the elastic constants, and the bulk, shear and Young's moduli", "method": {"name": "small strains, starting from the crystal as relaxed in revPBE+D3", "program": "our DFT code", "run_in": "revPBE+D3", "as_run": ["Our DFT code strained the relaxed crystal, in revPBE+D3."], "in_general": "The cell is strained slightly along each independent direction, its atoms are relaxed, and the elastic constants are read from the stresses, in the ground state's own method and magnetic order. The moduli are Hill's means for a dense polycrystal at 0 K. They say how a perfect crystal gives at first, and nothing of when it yields or breaks. Our DFT code, VASP or ABINIT gives the forces and stresses, and our own scripts fit the constants to them. Outside our DFT code they also relax the atoms, and they correct VASP's stress for its cutoff."}, "notes": ["Our DFT code strained the relaxed crystal, in revPBE+D3."], "values": {"bulk_modulus_in_GPa": 52, "shear_modulus_in_GPa": 9, "Young's_modulus_in_GPa": 24}, "structure": {"cell": {"a": 5.6}, "sites": [["Cu", "4a", 0, 0, 0], ["Br", "4c", 0.25, 0.25, 0.25]], "relaxed_in": "revPBE+D3", "starting_structure": "a measured one from the Crystallography Open Database"}, "notes_on_the_results": {"notes": ["Elastic constants in GPa (atoms relaxed under strains of about 1%): C₁₁ = 57.7, C₁₂ = 48.9, C₄₄ = 13.4.", "A polycrystal, by Hill's mean: bulk modulus 51.8 GPa, shear modulus 8.6 GPa, Young's modulus 24.4 GPa, Poisson's ratio 0.42."]}, "run_times": {"this_calculation": ["Our DFT code, revPBE+D3 relaxation in a fixed cell for the elastic constants, 2 runs (2 atoms, 11×11×11 k-mesh, 3 steps): 11 s each on 4 vCPUs (Intel Xeon)."]}}